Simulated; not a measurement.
{"formula": "CsSrUCl6", "space_group": "P-31c", "property": "band gap", "method": {"name": "HSE06, without phonons or spin–orbit coupling", "program": "dft", "known_error": "We have no test on such magnets, and in our tests on four magnetic dioxides of actinides HSE06 missed the measured gap by 0.3 eV on average."}, "notes": ["The least direct gap is taken within one spin.", "HSE06's band edges were sought on its k-mesh, at points where the ground state's bands lie at or near their edges, and where its own levels pointed to a narrower gap. So a place that symmetry doesn't fix is usually taken from those bands, and is only rough.", "Spin–orbit coupling, which is left out, splits a partly filled f shell, and may change this gap markedly.", "Coordinates of k are in the reciprocal axes of the conventional cell.", "The remaining notes are on the crystal's structure and ground state.", "The ground state's moments on uranium are the spins alone, without the orbital moments that spin–orbit coupling brings. The real moments on uranium, and their order, may be quite different, or they may vanish.", "r²SCAN+U can choose the wrong magnetic order, or give one to a crystal that really has none."], "caution": "The crystal's structure or ground state is in some doubt; see the notes after the results.", "structure": {"cell": {"a": 7.535, "c": 14.601}, "sites": [["Cs", "2b", 0, 0, 0], ["Sr", "2c", "1/3", "2/3", 0.25], ["U", "2d", "2/3", "1/3", 0.25], ["Cl", "12i", 0.0117, 0.3829, 0.6425]], "relaxed_in": "r²SCAN+U (U = 1 eV on uranium)", "starting_structure": "a calculated one from the Alexandria database"}, "values": {"band_gap_eV": 3.3, "gap_type": "indirect, but nearly direct", "valence_top_at": "near k = (0.36, 0.29, 0.11)", "conduction_bottom_at": "Γ", "least_direct_gap_eV": 3.31, "least_direct_gap_at": "Γ", "band_gap_with_spin_orbit_eV": null, "sizes_of_the_largest_moments_within_atomic_spheres_μB": {"U": 2.72}}, "ground_state": {"method": "r²SCAN+U", "program": "dft", "energy_above_hull_meV_per_atom": 40, "band_gap_eV": 2.59, "band_gap_with_spin_orbit_eV": 2.35, "magnetic_order": "ferromagnetic", "kind_of_order_is_decided_in_this_method": false}, "notes_on_the_results": {"notes": ["Both edges belong to the majority spin.", "HSE06 with spin–orbit coupling isn't set up here for magnets. The change that the coupling makes in r²SCAN+U would leave a gap of 3.06 eV, but what it does to this partly filled shell there needn't hold in HSE06.", "The remaining notes are on the crystal's structure and ground state.", "The magnetic order is undecided, since the lowest states are too close to rank with confidence. The spins lie 7.5 Å or more apart and hardly couple, so they would be paramagnetic at all but the lowest temperatures."]}, "run_times": {"this_property": ["HSE06 single point with band energies (18 atoms, 12 k-points, bands at 3 k-points, spin-polarised): 9.4 min on 16 vCPUs (Intel Xeon).", "HSE06 single point with band energies (18 atoms, 12 k-points, bands at 3 k-points, spin-polarised): 6.7 min on 32 vCPUs (Intel Xeon).", "PBEsol+U single point, 9 runs (18 atoms, 4 k-points, spin-polarised): 16 s to 4.8 min each on 4 vCPUs (Intel Xeon), summing to 27 min.", "PBEsol+U search for the lowest filling of the orbitals (18 atoms, 4 k-points, spin-polarised, light settings): 6.8 min on 4 vCPUs (Intel Xeon).", "Together these used 8.3 vCPU-hours."]}}